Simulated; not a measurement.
{"formula": "TiNbO4(OH)", "space_group": "Pnma", "property": "band gap", "method": {"name": "HSE06, without phonons or spin–orbit coupling, but for the values that name the coupling", "program": "dft"}, "notes": ["HSE06's band edges were sought on its k-mesh, at points where the ground state's bands lie at or near their edges, and where its own levels pointed to a narrower gap. So a place that symmetry doesn't fix is usually taken from those bands, and is only rough.", "Coordinates of k are in the reciprocal axes of the conventional cell."], "values": {"band_gap_eV": 4.64, "gap_type": "indirect", "valence_top_at": "near k = (0.33, 0.41, 0)", "conduction_bottom_at": "Γ", "least_direct_gap_eV": 4.82, "least_direct_gap_at": "Γ", "band_gap_with_spin_orbit_eV": 4.64}, "structure": {"cell": {"a": 6.524, "b": 3.763, "c": 16.637}, "sites": [["Ti", "4c", 0.1802, 0.25, 0.0352], ["Nb", "4c", 0.206, 0.25, 0.3781], ["O", "4c", 0.0251, 0.25, 0.1335], ["O", "4c", 0.166, 0.25, 0.2752], ["O", "4c", 0.2681, 0.25, 0.9147], ["O", "4c", 0.3599, 0.25, 0.508], ["O", "4c", 0.425, 0.25, 0.0794], ["H", "4c", 0.0891, 0.25, 0.189]], "relaxed_in": "r²SCAN+rVV10", "starting_structure": "a calculated one from the Materials Project"}, "ground_state": {"method": "r²SCAN+rVV10", "program": "dft", "energy_above_hull_meV_per_atom": 47, "band_gap_eV": 3.46, "magnetic_order": "none"}, "notes_on_the_results": {"notes": ["Spin–orbit coupling doesn't change the gap in r²SCAN on this structure, and so is taken not to change HSE06's."], "on_the_method": {"known_error": "In our tests on 35 oxides of early transition metals to which it gave over 4 eV, HSE06's gap was always wider than the measured one, mostly an edge of absorption, by 1.0 eV on average."}}, "run_times": {"this_property": ["HSE06 single point with band energies (32 atoms, 18 k-points, bands at 9 k-points): 68 s on 16 vCPUs (Intel Xeon).", "r²SCAN single point, 2 runs (32 atoms): 29 s (24 k-points) and 41 s (100 k-points) on 4 vCPUs (Intel Xeon).", "r²SCAN single point with band energies, 3 runs (32 atoms, 24 k-points): from 12 s (bands at 14 k-points) to 48 s (bands at 10 k-points) on 4 vCPUs, summing to 91 s.", "r²SCAN+SOC single point with band energies (32 atoms, 24 k-points, with a search for the band edges over many further k-points): 27 s on 16 vCPUs (Intel Xeon).", "Together these used 36 vCPU-minutes.", "Of these, the runs added for a study of the band edges with spin–orbit coupling (methods run: r²SCAN, r²SCAN+SOC) used 18 vCPU-minutes.", "A calculation may also rest on runs that weren't added for it."]}}